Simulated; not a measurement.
{"formula": "TaPdGa", "space_group": "I4mm", "property": "plasma frequency and Fermi velocity", "method": {"name": "r²SCAN", "program": "The DFT code and BoltzTraP2 26.3.1", "known_error": "In our tests on 28 metals, its plasma frequencies missed the measured ones by 13% in the median and were mostly too high, most of all in the magnets Fe and FeSn, at 1.7 and 2.6 times the measured."}, "notes": ["BoltzTraP2 interpolated the bands from 387 irreducible k-points. The sums over the Fermi surface are at 300 K, without spin–orbit coupling. The plasma frequency is Drude's, unscreened. All electrons are taken to have one mean free path λ, which isn't calculated. Correlations that make electrons heavier are left out."], "values": {"plasma_frequency_eV": 4.47, "rms_fermi_velocity_1e5_m_per_s": 5.66, "resistivity_times_mean_free_path_1e-16_ohm_m2": 15.0, "lowest_plasma_frequency_eV": 3.91, "highest_plasma_frequency_eV": 4.73, "resistivity_times_mean_free_path_along_best_axis_1e-16_ohm_m2": 12.6, "resistivity_times_mean_free_path_along_worst_axis_1e-16_ohm_m2": 24.0}, "structure": {"cell": {"a": 2.9, "c": 11.016}, "sites": [["Ta", "2a", 0, 0, 0], ["Pd", "2a", 0, 0, 0.3185], ["Ga", "2a", 0, 0, 0.6699]], "relaxed_in": "r²SCAN", "starting_structure": "a calculated one from the Alexandria database"}, "ground_state": {"method": "r²SCAN", "program": "dft", "energy_above_hull_meV_per_atom": 74, "magnetic_order": "none"}, "notes_on_the_results": {"notes": ["The plasma frequency is 4.73 eV in the ab plane and 3.91 along c, with a root mean square of 4.47. On their own k-mesh, these sums have 0.37 states per eV and atom at the Fermi level.", "The resistivity times λ is 12.6 × 10⁻¹⁶ Ω m² in the ab plane and 24.0 along c, with a harmonic mean of 15.0."]}, "run_times": {"this_property": ["r²SCAN single point with band energies, 3 runs (3 atoms, 1,125 k-points): from 10 s (bands at 161 k-points) to 16 s (bands at 320 k-points) on 4 vCPUs (AMD EPYC), summing to 36 s.", "BoltzTraP2, band interpolation and Boltzmann transport, 2 runs (3 atoms, 2 bands): 6 s (387 irreducible k-points) and 7 s (161 irreducible k-points) on 4 vCPUs (AMD EPYC).", "Together these used 3.3 vCPU-minutes."]}}